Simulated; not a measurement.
{"formula": "SrCaCuGeSi2", "space_group": "Fmmm", "property": "surface energy and work function", "of": {"face": "(1 1 1)", "termination": "GeSi, with SrCa at 0.43 Å beneath it as cut"}, "method": {"name": "r²SCAN on a slab", "program": "dft", "known_error": "In our r²SCAN tests, work functions were 0.2 eV too low on average and up to 0.7 (37 faces of 16 crystals), and five elements' mean surface energies within 21% of measurement; compounds' are untested."}, "notes": ["The surface stress is rough: in our test on one face of a metal, it went from 0.8 to 1.9 N/m with the mesh and the thickness.", "The cut breaks 8.5 Sr–Si (3.27 Å), 4.3 Ca–Cu (3.29 Å), 4.3 Ca–Ge (3.25 Å), 4.3 Ca–Si (3.26 Å), 4.3 Ge–Si (2.43 Å) and 4.3 Sr–Ge (3.27 Å) bonds per nm², for the two new faces together.", "The slab is bare and stoichiometric. A learned potential (PET-OMat) chose its cut and starting positions, from which r²SCAN relaxed it. A reconstruction may have been missed, and no other thickness was tried."], "caution": "Some of these results are doubtful; see the notes after them.", "structure": {"cell": {"a": 8.208, "b": 9.044, "c": 14.129}, "sites": [["Sr", "8h", 0, 0.245, 0], ["Ca", "8f", 0.25, 0.25, 0.25], ["Cu", "8i", 0, 0, 0.3366], ["Ge", "8i", 0, 0, 0.1706], ["Si", "16n", 0.2443, 0, 0.416]], "relaxed_in": "r²SCAN", "starting_structure": "a calculated one from the Open Quantum Materials Database", "slab": {"atoms": 24, "thickness_A": 11.2, "surface_cell": {"a": 6.11, "b": 8.17, "gamma": 109.7}}}, "values": {"surface_energy_J_per_m2": 0.97, "work_function_eV": 3.74, "tensile_surface_stress_averaged_over_directions_N_per_m": 0.9, "outer_atoms_move_out_from_slab_middle_A": {"Si": -0.13, "Ge": -0.16}}, "ground_state": {"method": "r²SCAN", "program": "dft", "energy_above_hull_meV_per_atom": 14, "magnetic_order": "none"}, "notes_on_the_results": {"notes": ["Those differ slightly, which adds to the error of any difference between the runs, and can by itself fail a check.", "Another cut of this face gives 0.96 J/m²."]}, "run_times": {"this_property": ["The learned potential PET-OMat, first guess at the structure, which DFT may not use (12 atoms): 13 s on 4 vCPUs (AMD EPYC).", "The learned potential PET-OMat, screening and relaxations of candidate slabs, 3 runs (at most 112 atoms): from 26 s (1 face) to 2.4 min (13 faces) on 16 vCPUs (Intel Xeon), summing to 3.4 min.", "r²SCAN relaxation in a fixed cell, 6 runs (cell with vacuum): from 33 s (24 atoms, 36 k-points, 5 steps) to 3.3 min (48 atoms, 20 k-points, 7 steps) on 16 vCPUs, summing to 7.3 min.", "r²SCAN single point, 9 runs: from 19 s (12 atoms, 735 k-points) to 71 s (48 atoms, 42 k-points, cell with vacuum) on 16 vCPUs, summing to 6.0 min.", "r²SCAN single point (36 atoms, 49 k-points, cell with vacuum): 2.5 min on 16 vCPUs (Intel Xeon).", "Together these used 5.1 vCPU-hours.", "These runs were for 6 cuts of its faces together."]}}